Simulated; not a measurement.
{"fragment": "cyclo[C(CHCH2)CHCHCHCH]", "formula": "C7H7", "face": "Ir(111)", "about": "Part of a network of reactions for the thermal atomic layer deposition of Ir on itself. The slab was cut from the crystal at rev-vdW-DF2's lattice (a = 3.859 Å), and is 11.1 Å thick, with its lowest 67% of atoms held. In rev-vdW-DF2's tests of this slab with Cl, CO and an adatom, a finer k-mesh than the energies' moved an energy of adsorption by up to 0.02 eV (1.0%), a wider cell (where the site was the same) by 0.05 eV (2.3%), and more held layers by 0.06 eV (2.9%), where the percentages are of those energies' mean size.", "method": "Plane-wave PAW DFT. rev-vdW-DF2 made the structures and vibrations, from starts that learned potentials proposed, and r²SCAN+rVV10, optB88-vdW and RPBE are single points on those structures. optB88-vdW is close kin to rev-vdW-DF2, so their agreement shows little, and RPBE has no dispersion, so it binds large fragments too weakly. A star marks what is adsorbed. Each fragment is alone in its cell on a clean face, where a film that grows is crowded and rough. Energies are electronic, with no zero-point energy unless they say so. The slab is Ir96, with its lowest 64 atoms held, in a cell of 1.03 nm² by 27.5 Å, with a dipole correction. Its k-mesh is 2×2 shifted for structures and 3×3 shifted for energies, which are extrapolated from a Gaussian smearing of 0.2 eV. Each energy had a search for lower electronic states. rev-vdW-DF2's also tested for a magnet, and the other methods have spin only where it found one. Free molecules and solids were relaxed in rev-vdW-DF2 too, in cells and meshes of their own, and each method has one cutoff for them and the slab. Atoms count as bonded within 1.22 times the sum of their covalent radii plus 0.1 Å, and hollows of different stacking aren't told apart. Wavenumbers are with the slab held still, so by the reduced mass the stretch of a bond to one of its atoms is too low, by up to about half where that atom is much the lighter.", "search": "The learned potential PET-MAD relaxed 112 starts, which were made by docking it at random sites. It then tried 96 changes to the lowest. Another learned potential relaxed 144 more starts. DFT relaxed 3 of the proposed structures.", "known_errors": ["Against 9 binding energies of H, O and small molecules on Ru, Rh and Ir, derived from measurements, the mean absolute error was 0.33 eV (29% of the mean size) in rev-vdW-DF2, 0.49 (43%) in r²SCAN+rVV10, 0.33 (29%) in optB88-vdW and 0.29 (25%) in RPBE. In rev-vdW-DF2, all of them were too strong. RPBE's error is mostly that of NH₃ and two alkanes, which it binds too weakly or not at all. In rev-vdW-DF2, 7 differences between them of over 0.2 eV (0.61 on average) were 25% off, and 100% had the right sign. So rev-vdW-DF2 missed our pass mark (0.2 eV and 25%, with differences under 50% off and 85% right in sign). Trends between faces are barely tested. No measured case had a halogen, a precursor or a large ligand, or was on Mo or a compound.", "A random 75 early fragments were searched again, about three times as hard and from another seed. In rev-vdW-DF2 that found a state over 0.1 eV lower (3% of a mean formation energy) in 6 of them, by at most 0.8 eV. The larger ones among them had had about 50 to 65 starts on PET-MAD, where later ones have 112."], "first_starts_that_became_something_else_on_PET-MAD": {"cyclo[C(CHCH2)CCHCHCH]* + H*": 4, "cyclo[C(CHCH2)CHCCHCH]* + H*": 4, "CH2CHC(CH)CHCHC* + H*": 2, "CH2CHCH(C)CHCHCH*": 1, "others": 2}, "formation_energy_eV": {"reaction": "7 CH4(g) → cyclo[C(CHCH2)CHCHCHCH]* + 10.5 H2(g)", "rev-vdW-DF2": 4.99, "r²SCAN+rVV10": 5.54, "optB88-vdW": 5.17, "RPBE": 7.82, "range": "2.83 eV, 48% of their mean size (0.55 eV without RPBE)", "signs": "agree"}, "in_rev-vdW-DF2": {"bonded": "C to 1 Ir (×7)", "bonds_to_the_slab_Å": {"C1–Ir(s)": [2.15], "C4–Ir(s)": [2.17], "C6–Ir(s)": [2.36], "C7–Ir(s)": [2.12], "C9–Ir(s)": [2.25], "C11–Ir(s)": [2.22], "C13–Ir(s)": [2.17]}, "own_bonds_Å": {"C1–C4": 1.5, "C4–C6": 1.47, "C6–C7": 1.49, "C7–C9": 1.49, "C9–C11": 1.43, "C6–C13": 1.45, "C11–C13": 1.49}, "bader_charge_e": -0.24, "bader_charges_e": {"C1": -0.1, "C4": -0.07, "C6": -0.06, "C7": -0.09, "C9": -0.08, "C11": -0.08, "C13": -0.1}, "work_function_eV": {"clean": 5.75, "with_it": 4.51}, "d_band_centre_of_the_bonded_atoms_when_clean_eV": -2.13, "largest_move_of_a_slab_atom_Å": 0.22, "wavenumbers_cm-1": "125 152 171 262 342 372 397 447 473 548 594 596 643 710 751 808 820 836 846 889 907 943 957 983 1024 1038 1064 1109 1179 1237 1271 1304 1334 1374 1403 2946 2979 3015 3031 3079 3092 3102", "poses_and_their_eV_above_it_on_the_structures_mesh": [["C to 1 Ir (×7)", 0.0], ["C to 1 Ir (×6)", 0.08], ["C to 1 Ir (×5)", 1.03]], "structure_Å": "C1 0.00 0.00 2.15; H2 0.68 0.67 2.70; H3 0.09 -1.02 2.55; C4 -1.43 0.46 2.12; H5 -2.15 -0.10 2.73; C6 -1.65 1.91 2.10; C7 -2.99 2.56 2.09; H8 -3.80 2.11 2.69; C9 -2.73 4.03 2.22; H10 -3.47 4.70 2.66; C11 -1.32 4.26 2.24; H12 -0.85 5.12 2.72; C13 -0.64 2.94 2.15; H14 0.35 2.78 2.58; Ir(s) 0.69 0.01 0.12; Ir(s) -2.04 0.01 0.08; Ir(s) -0.63 2.44 0.04; Ir(s) -3.45 2.39 0.03; Ir(s) -2.05 4.78 0.22"}, "run_times": ["a search for a fragment's poses with the learned potential PET-MAD (110 atoms): 848 s on 16 vCPUs (AMD EPYC).", "relaxations with a learned potential, and not DFT (110 atoms): 11 s on one shared H100.", "rev-vdW-DF2 relaxation of a slab, 4 runs (96 to 110 atoms): 58 to 179 s each on 16 vCPUs (AMD EPYC).", "rev-vdW-DF2 single point on a slab, with a search for lower electronic states, 3 runs (96 to 110 atoms): 30 to 646 s each on 16 vCPUs (AMD EPYC).", "r²SCAN+rVV10 single point on a slab, with a search for lower electronic states, 2 runs (96 to 110 atoms): 206 to 359 s each on 16 vCPUs (AMD EPYC).", "optB88-vdW single point on a slab, with a search for lower electronic states, 2 runs (96 to 110 atoms): 52 to 121 s each on 16 vCPUs (AMD EPYC).", "RPBE single point on a slab, with a search for lower electronic states, 2 runs (96 to 110 atoms): 39 to 97 s each on 16 vCPUs (AMD EPYC).", "rev-vdW-DF2 force constants of an adsorbate by finite differences in the DFT code, 3 runs (110 atoms): 701 to 961 s each on 16 vCPUs (AMD EPYC)."]}